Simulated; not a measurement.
{"fragment": "IrCp(CO)2", "formula": "IrC7H5O2", "covered_by": "CO*, 9 in the cell, or 5.6 a nm²", "abbreviations": {"Cp": "cyclopentadienyl, C5H5"}, "face": "Ir(111)", "about": "Part of a network of reactions for the thermal atomic layer deposition of Ir on itself. The slab was cut from the crystal at rev-vdW-DF2's lattice (a = 3.859 Å), and is 11.1 Å thick, with its lowest 67% of atoms held. In rev-vdW-DF2's tests of this slab with Cl, CO and an adatom, a finer k-mesh than the energies' moved an energy of adsorption by up to 0.02 eV (1.0%), a wider cell (where the site was the same) by 0.05 eV (2.3%), and more held layers by 0.06 eV (2.9%), where the percentages are of those energies' mean size.", "method": "Plane-wave PAW DFT in our DFT code. rev-vdW-DF2 made the structures and vibrations, from starts that learned potentials proposed, and r²SCAN+rVV10, optB88-vdW and RPBE are single points on those structures. optB88-vdW is close kin to rev-vdW-DF2, so their agreement shows little. RPBE has no dispersion, so it binds large fragments too weakly, to the slab and to each other. A star marks what is adsorbed. Energies are electronic, with no zero-point energy unless they say so. PET-MAD ran with D3 dispersion. The slab is Ir150, with its lowest 100 atoms held, in a cell of 1.61 nm² by 32.5 Å, with a dipole correction. Its k-mesh is 2×2 shifted for structures and 3×3 shifted for energies, which are extrapolated from a Gaussian smearing of 0.2 eV. Each energy had a search for lower electronic states. rev-vdW-DF2's also tested for a magnet, and the other methods have spin only where it found one. In a bond or a structure the slab's atoms are marked (s) and the layer's (l), and z is from the slab's highest atom under the layer alone. Atoms count as bonded within 1.22 times the sum of their covalent radii plus 0.1 Å, and hollows of different stacking aren't told apart. Wavenumbers are with the slab held still, so by the reduced mass the stretch of a bond to one of its atoms is too low, by up to about half where that atom is much the lighter. The layer is held still too, so the stretch of a heavy atom's bond to one of its light atoms can be several times too low. The layer's copies are spectators, and whatever the equation names is added to them. Every structure has that same count, which stay whole on the slab but are arranged anew, and its energy is taken against the layer alone, as its own search arranged it, which needn't be the lowest way. What is added can squeeze the spectators into the rest of a small cell, which can cost more than on a wide face at this coverage. Only a metal atom that is added, bare or in a complex, may bond to spectators, and not if one of its ligands is their like. Any other bond to one counts as another species, and so as another step. Whether such a layer would form, or last at a process's temperature, isn't tested here.", "the_layer_alone_in_rev-vdW-DF2": {"copies_by_their_bonds": {"C to 1 Ir": 9}}, "known_errors": ["Against 9 binding energies of H, O and small molecules on Ru, Rh and Ir, derived from measurements, the mean absolute error was 0.33 eV (29% of the mean size) in rev-vdW-DF2, 0.49 (43%) in r²SCAN+rVV10, 0.33 (29%) in optB88-vdW and 0.29 (25%) in RPBE. In rev-vdW-DF2, all of them were too strong. RPBE's error is mostly that of NH₃ and two alkanes, which it binds too weakly or not at all. In rev-vdW-DF2, 7 differences between them of over 0.2 eV (0.61 on average) were 25% off, and 100% had the right sign. So rev-vdW-DF2 missed our pass mark (0.2 eV and 25%, with differences under 50% off and 85% right in sign). Trends between faces are barely tested. No measured case had a halogen, a precursor or a large ligand, or was on Mo or a compound.", "In all 26 whole reactions that were checked against tabulated enthalpies (of metal halides, carbonyls and RuO₄), all four methods put the way from the gaseous precursor to the film too far uphill, by a mean 1.6 to 1.9 eV a molecule (47% to 57% of the mean size). Their spread doesn't show this error, and how it's shared among the steps is unknown.", "That check is of clean faces. Among spectators only two values were checked, water's binding among O on Ru and CO's barrier to burning among O on Rh (with 0.44 of a layer, against the measured 0.5), and the mean absolute error was 0.18 eV (20% of the mean size) in rev-vdW-DF2, 0.33 (37%) in r²SCAN+rVV10, 0.18 (21%) in optB88-vdW and 0.27 (30%) in RPBE. These are too few for a pass.", "A lower arrangement may exist. A fragment that is no step's reactant has seldom had such a start.", "Of 161 random states and tops on covered faces, a search twice as long from another seed found one lower by over 0.1 eV for 29 (18%), by 1.12 eV at most, and only a higher one for 25. It found one for 1 of the 2 that had none.", "In 14 random cases with no spin in the narrower cells, VASP's r²SCAN+rVV10 gave the saddles' heights over their two ends within 0.008 eV of this program's on average (1.0% of their mean size), and 0.04 eV at worst."], "search": "The learned potential PET-MAD relaxed 56 starts, and then 32 changes to the lowest. The starts brought the free molecule down onto the layer or into a hole in it, or took its poses from the clean face, so a lower form may lie behind a barrier. Another learned potential relaxed the lowest again. DFT relaxed 4 of the proposed structures.", "reaction": "IrCp(CO)2(g) → IrCp(CO)2*", "its_energy_eV": {"covered": {"rev-vdW-DF2": -2.5, "r²SCAN+rVV10": -3.07, "optB88-vdW": -2.41, "RPBE": 0.53, "range": "3.60 eV, 169% of their mean size (0.66 eV without RPBE)", "signs": "differ, but only by RPBE's"}, "clean": {"rev-vdW-DF2": -3.55, "r²SCAN+rVV10": -4.08, "optB88-vdW": -3.45, "RPBE": -1.36}}, "rise_from_the_clean_face_eV": {"rev-vdW-DF2": 1.06, "r²SCAN+rVV10": 1.01, "optB88-vdW": 1.04, "RPBE": 1.89, "range": "0.88 eV, 70% of their mean size (0.05 eV without RPBE)", "signs": "agree"}, "entrance": "PET-MAD pressed the molecule through the layer onto the slab and lifted it off in several ways, and DFT relaxed only the highest point of the lowest one or two, with the height of its centre held and springs that keep its bonds from stretching far, which can raise it. A point whose layer then moved by over 0.8 Å is passed over, so the easiest way in may be lower. It lay 4.6 Å from the slab, and at -0.28 eV against the free molecule in rev-vdW-DF2. So no clear barrier over the gas was seen, but the potential may hide one further in.", "in_rev-vdW-DF2": {"bonded": "Ir to 3 Ir; C to 1 Ir (×5)", "bonded_on_the_clean_face": "Ir to 3 Ir; C to 1 Ir (×5)", "bonds_to_the_slab_Å": {"Ir1–Ir(s)": [2.6, 2.6, 2.81], "C2–Ir(s)": [2.18], "C4–Ir(s)": [2.18], "C6–Ir(s)": [2.23], "C10–Ir(s)": [2.15], "C14–Ir(s)": [1.99]}, "own_bonds_Å": {"C2–C4": 1.49, "C4–C6": 1.44, "Ir1–C8": 2.15, "C6–C8": 1.51, "C2–C10": 1.52, "C8–C10": 1.52, "Ir1–C12": 1.87, "C12–O13": 1.16, "Ir1–C14": 2.1, "C14–O15": 1.18}, "bader_charge_e": -0.14, "bader_charges_e": {"Ir1": 0.39, "C2": -0.09, "C4": -0.09, "C6": -0.07, "C8": -0.1, "C10": -0.09, "C12": 0.96, "O13": -1.08, "C14": 0.82, "O15": -1.07}, "work_function_eV": {"the_layer_alone": 6.1, "with_it": 5.84}, "wavenumbers_cm-1": "54 70 86 91 105 141 171 212 234 248 323 377 408 428 434 447 458 488 522 587 625 720 741 850 865 883 921 934 959 970 993 1042 1057 1166 1207 1214 1294 1310 1806 1998 2887 3007 3018 3052 3080", "to_the_nearest_spectators_Å": ["H3–C(l) 2.70", "C12–O(l) 2.99", "C14–C(l) 3.00"], "structure_Å": "Ir1 0.00 0.00 1.91; C2 4.24 0.99 1.88; H3 4.91 1.56 2.54; C4 4.31 -0.49 1.97; H5 5.22 -1.01 2.29; C6 2.99 -1.04 2.12; H7 2.83 -2.05 2.51; C8 2.06 0.09 2.51; H9 2.04 0.13 3.62; C10 2.76 1.31 1.93; H11 2.50 2.27 2.40; C12 -0.40 0.88 3.52; O13 -0.58 1.38 4.54; C14 -1.79 -1.08 1.99; O15 -2.39 -1.54 2.90; Ir(s) -1.82 -0.98 0.00; Ir(s) 0.93 -1.05 -0.27; Ir(s) -0.45 1.37 -0.25; Ir(s) 4.93 1.33 -0.17; Ir(s) 3.61 -1.06 -0.02; Ir(s) 2.27 1.38 -0.16; C(l) 6.00 3.91 1.79; O(l) -1.67 3.53 2.95; C(l) -0.25 -3.65 1.80"}, "doubts": ["Some of these results are doubtful; see the notes after them."], "notes_on_the_results": {"doubts": ["IrCp(CO)2* has a ring that lies on the surface, and holds its Ir by only one carbon, so it's well on the way to splitting.", "IrCp(CO)2* on the clean face has a ring that lies on the slab, and holds its Ir by only one carbon, so it's well on the way to splitting."]}, "run_times": ["a search for a fragment's layers with the learned potential PET-MAD (212 atoms): 5,103 s on 16 vCPUs (AMD EPYC).", "anneals by molecular dynamics, and relaxations with a learned potential, and not DFT (168 atoms): 141 s on one shared H100.", "relaxations with a learned potential, and not DFT, 2 runs (168 to 183 atoms): 1 to 2 s each on one shared H100.", "rev-vdW-DF2 relaxation of a slab in our DFT code, 8 runs (168 to 183 atoms): 200 to 2,581 s each on 16 vCPUs (AMD EPYC, Intel Xeon).", "a run of our DFT code that needed more memory, 5 runs (168 to 183 atoms): 259 to 475 s each on 16 vCPUs (AMD EPYC, Intel Xeon).", "rev-vdW-DF2 single point on a slab in our DFT code, with a search for lower electronic states, 4 runs (168 to 183 atoms): 722 to 2,904 s each on 32 vCPUs (AMD EPYC, Intel Xeon).", "a search for a fragment's poses with the learned potential PET-MAD (165 atoms): 2,507 s on 16 vCPUs (AMD EPYC).", "a search for a fragment's poses among spectators with the learned potential PET-MAD (183 atoms): 1,578 s on 16 vCPUs (Intel Xeon).", "r²SCAN+rVV10 single point on a slab in our DFT code, with a search for lower electronic states, 4 runs (168 to 183 atoms): 895 to 1,728 s each on 16 vCPUs (AMD EPYC, Intel Xeon).", "optB88-vdW single point on a slab in our DFT code, with a search for lower electronic states, 4 runs (168 to 183 atoms): 251 to 600 s each on 16 vCPUs (AMD EPYC, Intel Xeon).", "RPBE single point on a slab in our DFT code, with a search for lower electronic states, 4 runs (168 to 183 atoms): 226 to 497 s each on 16 vCPUs (AMD EPYC, Intel Xeon).", "rev-vdW-DF2 single point on a slab in our DFT code, with a search for lower electronic states, 2 runs (168 atoms): 134 to 229 s each on 16 vCPUs (AMD EPYC, Intel Xeon).", "rev-vdW-DF2 force constants of an adsorbate by finite differences in our DFT code, 3 runs (183 atoms): 2,000 to 5,037 s each on 16 vCPUs (Intel Xeon).", "rev-vdW-DF2 relaxation with a molecule's height held in our DFT code, with the learned potential PET-MAD choosing the steps, 2 runs (183 atoms): 995 to 1,886 s each on 16 vCPUs (AMD EPYC, Intel Xeon).", "a run of our DFT code that needed more memory (183 atoms): 1,398 s on 32 vCPUs (AMD EPYC).", "rev-vdW-DF2 single point on a slab in our DFT code, with a search for lower electronic states (183 atoms): 1,046 s on 60 vCPUs (AMD EPYC)."]}